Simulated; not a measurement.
{"formula": "AgCd2AlTe4", "space_group": "I-42m", "property": "point defect", "of": {"defect": "F on Te's site"}, "method": {"name": "r²SCAN+rVV10 supercell at one k-point, searched from several starting structures in PBEsol, corrected for its size, and set against HSE06's band edges", "program": "VASP 6.6.1, with our DFT code for the band edges and the permittivity, and pydefect 0.10.1 for the correction", "known_error": "Twenty donors' levels were 0.15 eV from measured ones on average, but the seven deeper than 0.1 eV were 0.4 off and the worst 1.4; formation energies were 0.5 eV off for Schottky and Frenkel pairs, nearly all in halides, and a like calculation of neutral oxygen vacancies was 0.8 eV off."}, "notes": ["Charges from +1 to −3 were calculated, in a supercell of 48 atoms whose images lie 11.9 Å apart. There, at one mean-value k-point, away from Γ, VASP relaxed 17 defect structures with PBEsol, and then, with r²SCAN+rVV10, the best at each charge that the defect held. A relaxation stops, often at its first step in the second functional, once it is predicted to gain under 4 meV more in the first or 8 meV in the second, and that gain is counted. One that runs out of steps may have up to 50 meV left. The size correction (after Kumagai and Oba) uses a static permittivity of 9.9 to 10.2 by axis.", "F₂ is taken as no richer than at 1000 K and 1 bar, and all else is at 0 K.", "Only the nearest neighbours are listed, so longer bonds may be left out.", "The remaining notes are on the crystal's structure and ground state.", "r²SCAN+rVV10 puts Cu's and Ag's filled d levels too high, so such a compound's gap is typically 0.6 to 1.1 eV too narrow, and can close.", "With spin–orbit coupling a gap in r²SCAN+rVV10 is usually too narrow, so it needn't be nearer the real one than the gap without."], "caution": "Some of these results are doubtful; see the notes after them.", "values": {"host_band_gap_eV": 1.82, "stable_charges": [1, -1], "transition_levels": [{"charges": "+1/-1", "above_valence_band_eV": 0.95, "below_conduction_band_eV": 0.87}], "formation_energy_with_fermi_level_at_valence_band_top_eV": {"+1": 1.37, "0": 2.76, "-1": 3.28, "-2": 5.87}, "formation_energy_with_fermi_level_in_mid_gap_eV": 2.28, "growth_for_these_energies": {"favours_the_defect": "most", "chemical_potentials_from_elements_at_0_K_eV": {"F": -4.91, "Te": -0.34}, "in_equilibrium_with": ["elemental Ag", "solid CdTe from the Materials Project", "solid AlF₃ from the Materials Project", "solid CdAl₂Te₄ from the Materials Project"]}, "capture_of_a_carrier": {"charge_before": 0, "captures": "electron", "zero_phonon_line_eV": 1.31, "relaxation_energy_eV": 0.73, "mean_phonon_energy_meV": 13, "huang_rhys_factor": null, "classical_barrier_to_nonradiative_capture_eV": 0.12, "emission_peak_if_radiative_eV": 0.58, "emission_width_at_300_K_eV": 0.46}}, "structure": {"cell": {"a": 6.43, "c": 12.526}, "sites": [["Ag", "2a", 0, 0, 0], ["Cd", "4d", 0, 0.5, 0.25], ["Al", "2b", 0, 0, 0.5], ["Te", "8i", 0.2391, 0.2391, 0.3825]], "relaxed_in": "r²SCAN+rVV10", "starting_structure": "a calculated one, made by putting other elements into a structure from the Materials Project or the Crystallography Open Database and relaxing it with the learned potential PET-OMat"}, "ground_state": {"method": "r²SCAN+rVV10", "program": "our DFT code", "energy_above_hull_meV_per_atom": 1, "magnetic_order": "none"}, "notes_on_the_results": {"notes": ["Aligned by the mean electrostatic potential, HSE06's valence-band top lies 0.27 eV below r²SCAN+rVV10's, and its conduction-band bottom 0.15 eV above r²SCAN+rVV10's, whose gap is 1.40 eV with the supercell's settings. These values leave out spin–orbit coupling, which narrows the ground state's gap by 0.20 eV. Unless it is said below, a deep level stays put while those edges move, so its depth changes by that edge's shift.", "The level (+1/−1) takes more than one electron at once (negative U), and there the charge 0 lies 0.44 eV higher.", "At a charge of +1, it has 1 Al at 1.68 Å, where Te had 1 Al at 2.63 Å, 1 Ag at 2.79 Å and 2 Cd at 2.82 Å (of which 1 Ag is now 4.07 Å away and 2 Cd are now 3.57 to 3.74 Å away), and lies 0.9 Å off the site. At a charge of −1, it has 1 Al at 1.70 Å and 2 Cd at 2.72 to 2.91 Å, where Te had 1 Al at 2.63 Å, 1 Ag at 2.79 Å and 2 Cd at 2.82 Å (of which 1 Ag is now 3.57 Å away), and lies 1.3 Å off the site, and 2 Cd atoms have moved 1.4 Å towards the defect's site.", "At a charge of 0 the defect can capture an electron from the conduction-band bottom, which frees 1.31 eV. The atoms then move, by 20.1 amu^½ Å in mass-weighted distance, and give 0.73 eV to phonons, so the emission peaks at 0.58 eV. Of that relaxation, 0.08 eV is the correction for the cell's size, mostly for the ions' polarisation beyond it. The motion and its forces are only those within the cell. By the forces that set off that motion, the phonons' mean energy is 13 meV, and so the Huang–Rhys factor is 55. That makes the band 0.23 eV wide at half its height in the cold, and 0.46 eV at 300 K. The two states' parabolas cross 0.12 eV up, which is the classical barrier to capture without light. Any error in HSE06's gap passes into these energies. This capture is at the level (0/−1), 0.52 eV above the valence-band top and 1.31 eV below the conduction-band bottom. That isn't among the levels above, since the state at a charge of 0 misses being stable by 0.44 eV where it comes nearest. In that state, with one unpaired electron and 62% of the atoms' spin on two Cd and two Te, it has 1 Al at 1.70 Å and 2 Cd at 2.75 to 2.91 Å, where Te had 1 Al at 2.63 Å, 1 Ag at 2.79 Å and 2 Cd at 2.82 Å (of which 1 Ag is now 3.77 Å away), and lies 1.0 Å off the site, and 2 Cd atoms have moved 0.6 to 0.7 Å towards the defect's site. Stiff modes rule the phonons' mean energy, and far softer ones the atoms' motion, so that Huang–Rhys factor can't be trusted. In our tests in GaN, this method's emission peaks were 0.15 to 0.9 eV too low.", "With the Fermi level at the valence-band top, the formation energy is 8.32 eV at a charge of −3. By these runs that charge is never stable, and in a larger cell the defect may not keep it."]}, "run_times": {"this_property": ["Our DFT code, r²SCAN single point, 2 runs (8 atoms): 5 s (32 k-points) and 8 s (147 k-points) on 4 vCPUs.", "Our DFT code, r²SCAN single point with band energies, 3 runs (8 atoms): from 6 s (32 k-points, bands at 3 k-points) to 9 s (75 k-points, bands at 4 k-points) on 4 vCPUs, summing to 24 s.", "Our DFT code, HSE06 single point with band energies (8 atoms, 75 k-points, bands at 1 k-point): 62 s on 16 vCPUs (AMD EPYC).", "Our DFT code, r²SCAN DFPT Γ-point phonons, permittivity and Born charges with their ground state (8 atoms, 5×5×5 k-mesh, further k-points of its own for the field's response): 63 s on 16 vCPUs (AMD EPYC).", "pydefect, finite-size charge corrections, 20 runs: 2 to 3 s each on 4 vCPUs (AMD EPYC), summing to 48 s.", "Its runs, timed or not, include those on the perfect crystal, and any on an element, but not those behind its hull of competing phases."]}}